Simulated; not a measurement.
{"formula": "RbTl2V3F12", "space_group": "R-3m", "property": "electric field gradients and quadrupole couplings", "method": {"name": "r²SCAN+U (U = 1 eV on V)", "program": "dft", "known_error": "In our tests on 74 crystals, none a known magnet or with a U, 83 quadrupole couplings lay typically 10% from the measured ones, but small ones can be far off, and in four salts with nearly degenerate d orbitals Fe's Mössbauer splittings were mostly 1.6 to 3 times too large."}, "notes": ["The gradients are for atoms at rest. Vzz is the tensor's principal value of largest size. A coupling is the size of eQVzz/h, for the isotope's tabulated quadrupole moment Q (Stone, IAEA, INDC(NDS)-0833, 2021). A site's number counts its element's sites in the structure's order.", "Spin–orbit coupling is left out, which can move the gradients at and beside Tl. In our tests it moved some heavy elements' by next to nothing, and Bi's in Bi₂Se₃ by over half.", "We haven't compared a gradient at Tl with measurement, so the known error doesn't cover it.", "The gradients are those of the magnetic state, whose order, uneven filling of the orbitals or slight distortion can give a site a gradient or an asymmetry that the structure's symmetry forbids. Where it makes a site's atoms differ, the largest is given. An NQR line leaves out the hyperfine field of that order, which would split it.", "The remaining notes are on the crystal's structure and ground state.", "In our tests on five chlorides and bromides, the gap in r²SCAN with a U was up to 1.5 eV too narrow. We have tested no fluoride, whose gap may be several eV too narrow.", "r²SCAN+U can choose the wrong magnetic order, or give one to a crystal that really has none."], "caution": "Some of these results are doubtful; see the notes after them.", "values": {"sites": {"Rb": {"Vzz_1e21_V_per_m2": 3.98, "asymmetry": 0.0, "isotope": "87Rb", "quadrupole_coupling_size_MHz": 12.8, "highest_NQR_line_MHz": 6.42}, "Tl": {"Vzz_1e21_V_per_m2": -13.8, "asymmetry": 0.0}, "V": {"Vzz_1e21_V_per_m2": 6.95, "asymmetry": 0.86, "Vzz_axis": "at right angles to c", "isotope": "51V", "quadrupole_coupling_size_MHz": 8.74, "highest_NQR_line_MHz": 1.72}, "F1": {"Vzz_1e21_V_per_m2": 9.07, "asymmetry": 0.23}, "F2": {"Vzz_1e21_V_per_m2": 6.46, "asymmetry": 0.67}}}, "structure": {"cell": {"a": 7.507, "c": 17.93}, "sites": [["Rb", "3a", 0, 0, 0], ["Tl", "6c", 0, 0, 0.3733], ["V", "9d", 0.5, 0, 0.5], ["F", "18h", 0.1243, 0.8757, 0.1483], ["F", "18h", 0.1371, 0.8629, 0.7303]], "relaxed_in": "r²SCAN+U (U = 1 eV on V)", "starting_structure": "a calculated one from the Alexandria database"}, "ground_state": {"method": "r²SCAN+U", "program": "dft", "energy_above_hull_meV_per_atom": 8, "magnetic_order": "ferromagnetic", "kind_of_order_is_decided_in_this_method": false}, "notes_on_the_results": {"notes": ["By Löwdin's projections, V's d orbitals hold 3.07 electrons, and dxy + dx²−y² − (dxz + dyz)/2 − dz² is +0.28, with z along the axis of Vzz. These counts move charge from anions to cations, so they compare only between sites with like neighbours, and to about 0.03 electron. A positive imbalance makes Vzz more positive, but uneven p orbitals, which aren't counted, often outweigh it.", "Where the asymmetry is near 1, Vzz's sign and axis say little.", "The remaining notes are on the crystal's structure and ground state.", "The magnetic order is undecided, since the lowest states are too close to rank with confidence.", "The electrons with a U may settle in several states, and this is the lowest that a search found in this cell."]}, "run_times": {"this_property": ["r²SCAN+U single point with electric field gradients (18 atoms, 196 k-points, spin-polarised): 30 s on 16 vCPUs (Intel Xeon).", "r²SCAN+U single point (18 atoms, 196 k-points, spin-polarised): 42 s on 16 vCPUs (Intel Xeon).", "Together these used 19 vCPU-minutes."]}}